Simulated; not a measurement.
{"formula": "RbRhAs2O7", "space_group": "P-1", "property": "relaxed structure and formation energy", "method": {"name": "r²SCAN", "program": "dft", "known_error": "On oxides and halides in our tests, it missed measured formation enthalpies by 0.07 eV per atom and volumes by 1% on average. Its competing phases and elements may have used any of our builds. Put on one zero, their energies agreed within 0.13 meV per atom in nine of ten, but about one magnetic run in fifty ended in another state."}, "notes": ["A learned potential took the relaxation's first steps, and DFT finished it. No distortion of lower symmetry was looked for, except any that an order of spins or orbitals brings, so the crystal may be unstable against one.", "The hull is built from a list of measured and predicted phases of these elements, in the same method. Most of those were relaxed by a learned potential and then loosely by DFT, which in a few left the potential's cell as it was.", "In our tests the cohesive energies of 22 transition metals missed by 0.4 eV per atom on average, and a compound carries its elements' errors in proportion.", "A label such as Rb1 counts that element's sites, in the structure's order.", "The formation energy is relative to bcc Rb, fcc Rh, black As (not its usual form) and O₂ molecules.", "Our list of phases has no other structure of this formula, so none was compared.", "In our tests on compounds of Rh, Ir, Pd, Pt or Au with oxygen or a halogen, the gap in r²SCAN was typically 30 to 50% narrower than HSE06's, which may itself be too wide."], "structure": {"cell": {"a": 6.401, "b": 6.503, "c": 8.267, "alpha": 95.93, "beta": 104.3, "gamma": 103.65}, "sites": [["Rb", "1a", 0, 0, 0], ["Rb", "1b", 0, 0, 0.5], ["Rh", "2i", 0.3777, 0.6895, 0.2264], ["As", "2i", 0.1745, 0.4651, 0.8113], ["As", "2i", 0.4891, 0.2489, 0.334], ["O", "2i", 0.0878, 0.6924, 0.2808], ["O", "2i", 0.2096, 0.6534, 0.9769], ["O", "2i", 0.2319, 0.6104, 0.6485], ["O", "2i", 0.3136, 0.3703, 0.2161], ["O", "2i", 0.3268, 0.2857, 0.8305], ["O", "2i", 0.4368, 0.0101, 0.2141], ["O", "2i", 0.4445, 0.2458, 0.5256]], "relaxed_in": "r²SCAN", "before_relaxation": {"source": "a guess, made by putting other elements into another crystal's structure, and relaxing or resizing it with learned potentials", "space_group": "P-1", "cell": {"a": 6.401, "b": 6.501, "c": 8.328, "alpha": 96.03, "beta": 104.33, "gamma": 103.41}, "sites": [["Rb", "1a", 0, 0, 0], ["Rb", "1b", 0, 0, 0.5], ["Rh", "2i", 0.378, 0.6882, 0.2267], ["As", "2i", 0.1738, 0.4673, 0.812], ["As", "2i", 0.4903, 0.2487, 0.3357], ["O", "2i", 0.0885, 0.6879, 0.2819], ["O", "2i", 0.2104, 0.6546, 0.9779], ["O", "2i", 0.231, 0.6149, 0.6515], ["O", "2i", 0.3156, 0.3698, 0.2173], ["O", "2i", 0.3253, 0.2866, 0.8286], ["O", "2i", 0.4339, 0.0081, 0.2179], ["O", "2i", 0.4468, 0.2497, 0.5266]]}}, "values": {"formation_energy_eV_per_atom": -1.375, "energy_above_hull_meV_per_atom": 0, "cohesive_energy_eV_per_atom": 4.27, "band_gap_eV": 1.77, "gap_is_direct": false, "least_direct_gap_eV": 1.81, "density_g_per_cm3": 4.68, "volume_Å3_per_atom": 14.51, "magnetic_order": "none", "dimensions_of_bonding": 3, "is_polar": false, "nearest_neighbours_Å": {"As–O": 1.67, "Rh–O": 2.01, "Rb–O": 2.81}, "neighbours": {"Rb1": "10 O at 2.84 to 3.25 Å", "Rb2": "8 O at 2.81 to 3.41 Å [4 more O at 3.81 to 3.84 Å]", "Rh": "6 O at 2.01 to 2.05 Å [RhO₆ octahedron, angles 84 to 93°]", "As1 and As2": "4 O at 1.67 to 1.78 Å [AsO₄ tetrahedron, angles 103 to 120°]", "O1": "1 As at 1.69 Å, 1 Rh at 2.02 Å (As–O–Rh 130°) and 2 Rb at 2.81 and 3.25 Å", "O2, O4, O6 and O7": "1 As at 1.67 to 1.69 Å, 1 Rh at 2.01 to 2.05 Å (As–O–Rh 124 to 142°) and 1 Rb at 2.84 to 2.90 Å", "O3": "2 As at 1.77 and 1.78 Å (119° apart) and 1 Rb at 3.41 Å", "O5": "1 As at 1.68 Å, 1 Rh at 2.03 Å (As–O–Rh 127°) and 2 Rb at 3.10 and 3.15 Å"}, "shortest_distances_of_other_pairs_Å": {"Rb–As": 3.52, "Rb–Rh": 3.78}, "lowest_mixture_of_other_formulas": [{"formula": "RhAsO4", "space_group": "Fdd2", "share_of_atoms": 0.545, "formation_energy_eV_per_atom": -1.116, "structure_is_from": "our own calculations"}, {"formula": "RbAsO3", "space_group": "P2_1/c", "share_of_atoms": 0.455, "formation_energy_eV_per_atom": -1.665, "structure_is_from": "Alexandria"}], "energy_above_that_mixture_meV_per_atom": -9}, "notes_on_the_results": {"notes": ["Through its 6 O, Rh shares corners with 6 As. Through its 4 O, each As shares corners with 3 Rh and 1 As (As–O–As 119°). That count leaves out Rb.", "The relaxed crystal is itself among the listed phases, one built by analogy with a form of RbAlAs₂O₇.", "No moments survive from a start with parallel spins.", "The band gap is indirect, from the zone-boundary point k = (0.5, 0, 0) to a point near k = (0.09, 0.01, −0.01). The least direct gap lies at a point near k = (0.18, 0.01, 0). Here k is in the reciprocal axes of the conventional cell."]}, "run_times": {"relaxation_and_ground_state": ["The learned potential PET-MAD, first guess at the structure, which DFT may not use (22 atoms): 13 s on 4 vCPUs (Intel Xeon).", "r²SCAN single point, 2 runs (22 atoms): 14 s (40 k-points, spin-polarised) and 16 s (120 k-points) on 16 vCPUs (Intel Xeon).", "r²SCAN relaxation (22 atoms, 40 k-points, 7 steps): 26 s on 16 vCPUs (Intel Xeon).", "r²SCAN single point with band energies, 3 runs (22 atoms, 36 k-points): from 8 s (bands at 38 k-points) to 50 s (bands at 155 k-points) on 16 vCPUs (Intel Xeon), summing to 74 s.", "Together these used 36 vCPU-minutes."]}}